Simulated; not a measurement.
{"formula": "La3Mg3PdAu2", "space_group": "P-62m", "property": "Mössbauer parameters", "of": {"nucleus": "197Au"}, "method": {"name": "r²SCAN", "program": "dft", "known_error": "Those of linear gold(I) were 11 to 38% too small, and those of square-planar gold(III) up to 1.9 mm/s off, most of all where the measured one is near zero."}, "notes": ["Spin–orbit coupling is left out, which can move the gradients at and beside Au. In our tests it moved some heavy elements' by next to nothing, and Bi's in Bi₂Se₃ by over half.", "The line was fitted to shifts from −1.47 to +2.45 mm/s, so one outside that range may be further off."], "values": {"sites": {"Au": {"isomer_shift_mm_per_s": null, "quadrupole_splitting_mm_per_s": 3.23, "Vzz_1e21_V_per_m2": 30.4, "asymmetry": 0, "Vzz_axis": "along c"}}}, "structure": {"cell": {"a": 7.896, "c": 4.174}, "sites": [["La", "3f", 0.4153, 0, 0], ["Mg", "3g", 0.7698, 0, 0.5], ["Pd", "1a", 0, 0, 0], ["Au", "2d", "1/3", "2/3", 0.5]], "relaxed_in": "r²SCAN", "starting_structure": "a calculated one from the Open Quantum Materials Database"}, "ground_state": {"method": "r²SCAN", "program": "dft", "energy_above_hull_meV_per_atom": 6, "magnetic_order": "none"}, "notes_on_the_results": {"notes": ["The parameters are for atoms at rest. Velocities are for the γ ray of 77.3 keV. The splitting has the sign of eQVzz, for the ground level's tabulated quadrupole moment Q of +547 mb (Stone, IAEA, INDC(NDS)-0833, 2021).", "At Au the isomer shift comes out as +7.12 mm/s.", "By Löwdin's projections in the DFT code, Au's d orbitals hold 9.59 electrons, and dxy + dx²−y² − (dxz + dyz)/2 − dz² is +0.02, with z along the axis of Vzz. These counts move charge from anions to cations, so they compare only between sites with like neighbours, and to about 0.03 electron. A positive imbalance makes Vzz more positive, but uneven p orbitals, which aren't counted, often outweigh it.", "The isomer shift is against a source in Pt, from the density at the nucleus by a straight line that is fitted to the measured shifts of 12 sites. It misses those by nearly a fifth of their range, so the shift isn't given as a value."]}, "run_times": {"this_property": ["r²SCAN single point with electric field gradients (9 atoms, 2,420 k-points): 2.6 min on 4 vCPUs (Intel Xeon).", "r²SCAN single point with electric field gradients on a coarser k-mesh as a check (9 atoms, 960 k-points): 75 s on 4 vCPUs (Intel Xeon).", "r²SCAN single point (9 atoms, 588 k-points): 56 s on 4 vCPUs (AMD EPYC).", "Together these used 19 vCPU-minutes."]}}